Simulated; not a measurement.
{"formula": "BaIr2P2", "space_group": "C2/c", "property": "electric field gradients and quadrupole couplings", "method": {"name": "r²SCAN", "program": "dft", "known_error": "These runs use's own PAW data, which differ from the ground state's."}, "notes": ["The gradients are for atoms at rest. Vzz is the tensor's principal value of largest size. A coupling is the size of eQVzz/h, for the isotope's tabulated quadrupole moment Q (Stone, IAEA, INDC(NDS)-0833, 2021).", "Spin–orbit coupling is left out, which can move the gradients at and beside Ir. In our tests it moved some heavy elements' by next to nothing, and Bi's in Bi₂Se₃ by over half."], "caution": "Some of these results are doubtful; see the notes after them.", "values": {"sites": {"Ba": {"Vzz_1e21_V_per_m2": -3.76, "asymmetry": 0.82, "isotope": "137Ba", "quadrupole_coupling_size_MHz": 21.5, "highest_NQR_line_MHz": 11.9}, "Ir": {"Vzz_1e21_V_per_m2": 17.2, "asymmetry": 0.82, "Vzz_axis": "at 84° to its shortest bond (to P)", "isotope": "191Ir", "quadrupole_coupling_size_MHz": 338, "highest_NQR_line_MHz": 187}, "P": {"Vzz_1e21_V_per_m2": -3.3, "asymmetry": 0.54}}}, "structure": {"cell": {"a": 10.549, "b": 6.792, "c": 7.548, "beta": 132.32}, "sites": [["Ba", "4e", 0, 0.1119, 0.25], ["Ir", "8f", 0.1166, 0.3946, 0.7124], ["P", "8f", 0.1833, 0.3563, 0.0819]], "relaxed_in": "r²SCAN", "starting_structure": "a calculated one from the Alexandria database"}, "ground_state": {"method": "r²SCAN", "program": "dft", "energy_above_hull_meV_per_atom": 0, "magnetic_order": "none"}, "notes_on_the_results": {"notes": ["By Löwdin's projections in the DFT code, Ir's d orbitals hold 8.07 electrons, and dxy + dx²−y² − (dxz + dyz)/2 − dz² is −0.26, with z along the axis of Vzz. These counts move charge from anions to cations, so they compare only between sites with like neighbours, and to about 0.03 electron. A positive imbalance makes Vzz more positive, but uneven p orbitals, which aren't counted, often outweigh it.", "The gradient at Ir is less sure than the known error says.", "At Ba and P, a coarser mesh of k-points may change the gradient by up to a quarter, or by 0.04 × 10²¹ V/m² where it is small.", "Where the asymmetry is near 1, Vzz's sign and axis say little."]}, "run_times": {"this_property": ["r²SCAN single point with electric field gradients (10 atoms, 2,028 k-points): 1.9 min on 16 vCPUs (Intel Xeon).", "r²SCAN single point with electric field gradients on a coarser k-mesh as a check (10 atoms, 10×10×10 k-mesh): 50 s on 4 vCPUs (Intel Xeon).", "r²SCAN single point (10 atoms, 448 k-points): 11 s on 16 vCPUs (AMD EPYC).", "Together these used 36 vCPU-minutes."]}}